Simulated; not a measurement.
{"formula": "Li3CrF6", "space_group": "Pna2_1", "property": "band gap and magnetic moments under pressure", "method": {"name": "r²SCAN+U (U = 1 eV on Cr), from cells of slightly less and more volume with the shape and atoms relaxed, at 0 K", "program": "dft", "known_error": "In our tests of r²SCAN on nine mostly stiff crystals without moments, the gap's dE/d ln V was on average 1.0 eV from the measured one and its dE/dP 7 meV per GPa, though a soft crystal's error per GPa can be many times that, and those tests say nothing of a magnet's slopes."}, "notes": ["The remaining notes are on the crystal's structure and ground state.", "In our tests on five chlorides and bromides, the gap in r²SCAN with a U was up to 1.5 eV too narrow. We have tested no fluoride, whose gap may be several eV too narrow.", "r²SCAN+U can choose the wrong magnetic order, or give one to a crystal that really has none."], "caution": "Some of these results are doubtful; see the notes after them.", "structure": {"cell": {"a": 9.502, "b": 8.375, "c": 4.971}, "sites": [["Li", "4a", 0.1018, 0.0522, 0], ["Li", "4a", 0.1257, 0.6399, 0.4914], ["Li", "4a", 0.1489, 0.4492, 0.9971], ["Cr", "4a", 0.1286, 0.2606, 0.4977], ["F", "4a", 0.01, 0.4166, 0.6735], ["F", "4a", 0.0221, 0.256, 0.1716], ["F", "4a", 0.0229, 0.0923, 0.6529], ["F", "4a", 0.2299, 0.4398, 0.3516], ["F", "4a", 0.2395, 0.2666, 0.817], ["F", "4a", 0.249, 0.1111, 0.317]], "relaxed_in": "r²SCAN+U (U = 1 eV on Cr)", "starting_structure": "a calculated one from the Materials Cloud three-dimensional crystals database, as copied in the data set Massive Atomic Diversity"}, "values": {"gap_slope_with_pressure_meV_per_GPa": 8.8, "gap_slope_with_log_volume_eV": -0.54, "least_direct_gap_slope_with_log_volume_eV": -0.54, "log_moment_slope_with_log_volume": 0.02, "hydrostatic_bulk_modulus_GPa": 61.9}, "ground_state": {"method": "r²SCAN+U", "program": "dft", "energy_above_hull_meV_per_atom": 0, "band_gap_eV": 4.27, "magnetic_order": "antiferromagnetic", "kind_of_order_is_decided_in_this_method": false}, "notes_on_the_results": {"notes": ["With 2% less and more volume (steps of 0.02 in ln V), and the shape and atoms relaxed, in the same magnetic order, the pressure changes by +1.29 and −1.19 GPa, which is a bulk modulus of 61.9 GPa. Each 1% of volume changes a by 0.47%, b by 0.27% and c by 0.25%.", "The r²SCAN+U gap changes by +11 meV when squeezed and by −11 meV when stretched, so dE/d ln V is −0.54 eV and dE/dP is 8.8 meV per GPa.", "The gap stays direct, so the least direct gap has nearly the same slope.", "The integral of the spin density's size, which is 0.31 μB per atom, changes by −0.05% when squeezed and by +0.05% when stretched, so d ln m/d ln V is 0.02.", "A slope of under 1 eV in the volume is within the method's error, so even its sign is unsure.", "The remaining notes are on the crystal's structure and ground state.", "The magnetic order is undecided, since the lowest states are too close to rank with confidence."]}, "run_times": {"this_property": ["r²SCAN+U relaxation in a fixed cell, 6 runs (40 atoms, 108 k-points, spin-polarised): from 66 s (2 steps) to 5.8 min (4 steps) on 16 vCPUs, summing to 16 min.", "r²SCAN+U single point with band energies, 3 runs (40 atoms, 108 k-points, bands at 63 k-points, spin-polarised): 47 s to 1.7 min each on 16 vCPUs (AMD EPYC), summing to 3.9 min.", "Together these used 5.4 vCPU-hours."]}}